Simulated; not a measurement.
{"formula": "Cs2Sc2Sb2S", "space_group": "I4/mmm", "property": "electric field gradients and quadrupole couplings", "method": {"name": "r²SCAN+rVV10", "program": "dft", "known_error": "In our tests on 74 crystals, 83 quadrupole couplings of various elements lay typically 10% from the measured ones, and within 25% four times in five, though small ones can be far off."}, "notes": ["The gradients are for atoms at rest. Vzz is the tensor's principal value of largest size. A coupling is the size of eQVzz/h, for the isotope's tabulated quadrupole moment Q (Stone, IAEA, INDC(NDS)-0833, 2021).", "Spin–orbit coupling is left out, which can move the gradients at and beside Sb. In our tests it moved some heavy elements' by next to nothing, and Bi's in Bi₂Se₃ by over half."], "caution": "Some of these results are doubtful; see the notes after them.", "values": {"sites": {"Cs": {"Vzz_1e21_V_per_m2": -3.08, "asymmetry": 0.0, "isotope": "133Cs", "quadrupole_coupling_size_MHz": 0.255, "highest_NQR_line_MHz": 0.055}, "Sc": {"Vzz_1e21_V_per_m2": -3.53, "asymmetry": 0.92, "isotope": "45Sc", "quadrupole_coupling_size_MHz": 18.8, "highest_NQR_line_MHz": 3.66}, "Sb": {"Vzz_1e21_V_per_m2": -3.86, "asymmetry": 0.0, "Vzz_axis": "along c", "isotope": "121Sb", "quadrupole_coupling_size_MHz": 50.7, "highest_NQR_line_MHz": 15.2}, "S": {"Vzz_1e21_V_per_m2": -0.74, "asymmetry": 0.0, "isotope": "33S", "quadrupole_coupling_size_MHz": 1.25, "highest_NQR_line_MHz": 0.623}}}, "structure": {"cell": {"a": 4.943, "c": 19.164}, "sites": [["Cs", "4e", 0, 0, 0.1828], ["Sc", "4c", 0, 0.5, 0], ["Sb", "4e", 0, 0, 0.4011], ["S", "2a", 0, 0, 0]], "relaxed_in": "r²SCAN+rVV10", "starting_structure": "a calculated one from the Alexandria database"}, "ground_state": {"method": "r²SCAN+rVV10", "program": "dft", "energy_above_hull_meV_per_atom": 0, "magnetic_order": "none"}, "notes_on_the_results": {"notes": ["At Sb, a coarser mesh of k-points changes the gradient by 9%.", "By Löwdin's projections, Sb's p orbital along the axis of Vzz holds 1.35 electrons, and the two across it 1.32 each on average. These counts move charge from anions to cations, so they compare only between sites with like neighbours, and to about 0.03 electron. In our tests an imbalance of under 0.2 electron followed the gradient poorly.", "At Cs, Sc and S, a coarser mesh of k-points may change the gradient by up to a quarter, or by 0.04 × 10²¹ V/m² where it is small.", "Where the asymmetry is near 1, Vzz's sign and axis say little.", "The remaining notes are on the crystal's structure and ground state.", "The crystal's strongest bonds, judged by their lengths, formed layers before its relaxation, and now form a three-dimensional network."]}, "run_times": {"this_property": ["r²SCAN+rVV10 single point with electric field gradients, 2 runs (7 atoms): 8 s (800 k-points) and 15 s (1,728 k-points) on 16 vCPUs (AMD EPYC).", "r²SCAN+rVV10 single point (7 atoms, 392 k-points): 26 s on 4 vCPUs (Intel Xeon).", "Together these used 7.9 vCPU-minutes."]}}